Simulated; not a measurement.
{"formula": "CsTlGeOSe2", "space_group": "C2/m", "property": "spin–orbit splittings at the band edges", "method": {"name": "r²SCAN with spin–orbit coupling", "program": "dft", "known_error": "In our tests on 11 semiconductors with no atom heavier than tellurium, r²SCAN's split-off energies were typically 5% under the measured ones (in Carrier and Wei, arXiv:cond-mat/0403409), while its gaps are usually too narrow, and its spin splittings have had only one test against measurement (Sakano et al., arXiv:1205.3005)."}, "notes": ["The bands, and so the gap, were made self-consistent with spin–orbit coupling, with no atom moved.", "The crystal has an inversion, which with time reversal keeps every level twofold, so no band's spins are split.", "Coordinates of k are in the reciprocal axes of the conventional cell.", "The remaining notes are on the crystal's structure and ground state.", "The gap in r²SCAN+rVV10 is typically 20 to 30% too narrow, by our tests.", "With spin–orbit coupling a gap in r²SCAN+rVV10 is usually too narrow, so it needn't be nearer the real one than the gap without."], "structure": {"cell": {"a": 13.534, "b": 6.807, "c": 10.24, "beta": 131.32}, "sites": [["Cs", "4i", 0.104, 0, 0.8849], ["Tl", "4i", 0.2737, 0, 0.3779], ["Ge", "4i", 0.43, 0, 0.8292], ["O", "4g", 0, 0.3139, 0], ["Se", "4i", 0.2048, 0, 0.6217], ["Se", "4i", 0.462, 0, 0.2744]], "relaxed_in": "r²SCAN+rVV10", "starting_structure": "a calculated one from the Open Quantum Materials Database"}, "values": {"r²SCAN_gap_without_the_coupling_eV": 2.42, "r²SCAN_gap_with_the_coupling_eV": 2.31, "valence_top_at": "near k = (0.23, 0.52, 0.21)", "conduction_bottom_at": "near k = (0, 0.56, 0.01)", "valence_spin_splitting_meV": 0, "valence_spin_splitting_coefficient_α_eV_Å": 0, "conduction_spin_splitting_meV": 0, "conduction_spin_splitting_coefficient_α_eV_Å": 0}, "ground_state": {"method": "r²SCAN+rVV10", "program": "dft", "energy_above_hull_meV_per_atom": 27, "magnetic_order": "none"}, "notes_on_the_results": {"notes": ["Without the coupling, neither edge is a threefold level that lies clear of the other bands, so no split-off energy is given.", "The remaining notes are on the crystal's structure and ground state.", "The crystal's relaxation began in space group P-1 with 12 atoms in the primitive cell, and ended within 0.03 Å of the higher symmetry of space group C2/m."]}, "run_times": {"this_property": ["r²SCAN single point (12 atoms, 36 k-points): 18 s on 4 vCPUs (Intel Xeon).", "r²SCAN single point (12 atoms, 120 k-points): 18 s on 16 vCPUs (Intel Xeon).", "r²SCAN single point with band energies, 2 runs (12 atoms, 36 k-points): 20 s (bands at 62 k-points) and 31 s (bands at 118 k-points) on 16 vCPUs (Intel Xeon).", "r²SCAN single point with band energies (12 atoms, 36 k-points, bands at 15 k-points): 25 s on 4 vCPUs (Intel Xeon).", "r²SCAN+SOC single point with band energies (12 atoms, 36 k-points, with a search for the band edges over many further k-points): 37 s on 16 vCPUs (Intel Xeon).", "Together these used 31 vCPU-minutes."]}}